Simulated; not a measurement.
{"formula": "Au8Zn2Sn", "space_group": "C2/m", "property": "relaxed structure and formation energy", "method": {"name": "r²SCAN", "program": "dft", "known_error": "On alloys and other crystals with few anions or none in our tests, it missed measured formation enthalpies by 0.05 eV per atom and volumes by 1.5% on average. Its competing phases and elements may have used any of our builds. Put on one zero, their energies agreed within 0.13 meV per atom in nine of ten, but about one magnetic run in fifty ended in another state."}, "notes": ["A learned potential took the relaxation's first steps, and DFT finished it. No distortion of lower symmetry was looked for, except any that an order of spins or orbitals brings, so the crystal may be unstable against one.", "The values with spin–orbit coupling rest on a further run, with no atom moved. All the others leave it out.", "The hull is built from a list of measured and predicted phases of these elements, in the same method. Most of those were relaxed by a learned potential and then loosely by DFT, which in a few left the potential's cell as it was.", "In our tests the cohesive energies of 22 transition metals missed by 0.4 eV per atom on average, and a compound carries its elements' errors in proportion.", "The states at the Fermi level are averaged over about 0.1 eV.", "A label such as Au1 counts that element's sites, in the structure's order.", "The formation energy is relative to fcc Au, hcp Zn and grey Sn.", "r²SCAN puts grey tin, the reference for Sn, about 0.1 eV per atom too far below white tin, the metal (against the real difference in Mehl et al., arXiv:2010.07168). So a metal's formation energy can be about 0.1 eV too high for each Sn atom, as our fit to measured intermetallics also finds, with a wide scatter. That changes its energy above the hull only where elemental Sn is a competing phase."], "structure": {"cell": {"a": 15.45, "b": 5.686, "c": 4.545, "beta": 92.57}, "sites": [["Au", "4i", 0.1899, 0, 0.2476], ["Au", "4i", 0.449, 0, 0.7461], ["Au", "8j", 0.1341, 0.2579, 0.7349], ["Zn", "4i", 0.2832, 0, 0.7605], ["Sn", "2a", 0, 0, 0]], "relaxed_in": "r²SCAN", "before_relaxation": {"source": "a calculated one from the Alexandria database", "space_group": "C2/m", "cell": {"a": 15.434, "b": 5.733, "c": 4.66, "beta": 92.67}, "sites": [["Au", "4i", 0.1886, 0, 0.2489], ["Au", "4i", 0.4503, 0, 0.746], ["Au", "8j", 0.134, 0.2583, 0.7335], ["Zn", "4i", 0.2832, 0, 0.7664], ["Sn", "2a", 0, 0, 0]]}}, "values": {"formation_energy_eV_per_atom": -0.075, "energy_above_hull_meV_per_atom": 57, "cohesive_energy_eV_per_atom": 3.13, "band_gap_eV": 0.0, "states_at_fermi_level_per_eV_per_atom": 0.31, "unenhanced_sommerfeld_coefficient_mJ_per_K2_per_mol_of_atoms": 0.72, "density_g_per_cm3": 15.2, "volume_Å3_per_atom": 18.13, "magnetic_order": "none", "formation_energy_with_spin_orbit_eV_per_atom": -0.077, "band_gap_with_spin_orbit_eV": 0.0, "states_at_fermi_level_with_spin_orbit_per_eV_per_atom": 0.32, "dimensions_of_bonding": 3, "is_polar": false, "nearest_neighbours_Å": {"Au–Zn": 2.57, "Au–Sn": 2.85}, "neighbours": {"Au1": "4 Zn (1 at 2.69, 1 at 2.70 and 2 at 2.87 Å), 6 Au (2 at 2.82, 2 at 2.85 and 2 at 3.05 Å) and 1 Sn at 3.09 Å", "Au2": "1 Zn at 2.57 Å, 8 Au at 2.74 to 3.18 Å and 2 Sn at 3.15 Å", "Au3": "3 Zn (1 at 2.73, 1 at 2.92 and 1 at 2.98 Å), 8 Au at 2.75 to 3.18 Å and 1 Sn at 2.85 Å", "Zn": "11 Au at 2.57 to 2.98 Å", "Sn": "10 Au (4 at 2.85, 2 at 3.09 and 4 at 3.15 Å)"}, "shortest_distances_of_other_pairs_Å": {"Zn–Zn": 3.75}, "lowest_mixture_of_other_formulas": [{"formula": "Au3Zn", "space_group": "Cmce", "share_of_atoms": 0.727, "formation_energy_eV_per_atom": -0.149, "structure_is_from": "the Materials Project"}, {"formula": "AuSn", "space_group": "P6_3/mmc", "share_of_atoms": 0.182, "formation_energy_eV_per_atom": -0.13, "structure_is_from": "the Materials Project"}, {"formula": "Au", "share_of_atoms": 0.091}], "energy_above_that_mixture_meV_per_atom": 57}, "notes_on_the_results": {"notes": ["Another structure of this formula, one from Alexandria in space group C2/m too but with its atoms arranged differently, lies 23 meV per atom below the crystal. That structure has a formation energy of −0.098 eV per atom and 17.7 Å³ per atom, and is listed with 11 atoms in its primitive cell. On its own mesh of k-points, that structure's gap is zero in r²SCAN.", "No lower state came from starting with parallel spins."]}, "run_times": {"relaxation_and_ground_state": ["The learned potential PET-MAD, first guess at the structure, which DFT may not use (11 atoms): 7 s on 4 vCPUs (AMD EPYC).", "r²SCAN single point, 2 runs (11 atoms): 20 s (168 k-points, light settings) and 22 s (48 k-points, spin-polarised) on 4 vCPUs (Intel Xeon).", "r²SCAN single point, 3 runs (11 atoms): from 8 s to 14 s (both of those: 168 k-points, spin-polarised, light settings) on 16 vCPUs (Intel Xeon), summing to 36 s.", "r²SCAN relaxation (11 atoms, 200 k-points, 7 steps): 15 s on 16 vCPUs (Intel Xeon).", "r²SCAN single point with band energies (11 atoms, 224 k-points, bands at 339 k-points): 24 s on 16 vCPUs (Intel Xeon).", "r²SCAN single point with density of states (11 atoms, 96 k-points, 768-point k-mesh for the density of states): 14 s on 16 vCPUs (Intel Xeon).", "r²SCAN+SOC single point with density of states (11 atoms, 96 k-points, 768-point k-mesh for the density of states): 35 s on 16 vCPUs (AMD EPYC).", "Together these used 36 vCPU-minutes."]}}